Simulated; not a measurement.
{"formula": "C10H11F4N3O6", "space_group": "C2", "property": "spin–orbit splittings at the band edges", "method": {"name": "r²SCAN with spin–orbit coupling", "program": "dft", "known_error": "In our tests on 11 semiconductors with no atom heavier than tellurium, r²SCAN's split-off energies were typically 5% under the measured ones (in Carrier and Wei, arXiv:cond-mat/0403409), while its gaps are usually too narrow, and its spin splittings have had only one test against measurement (Sakano et al., arXiv:1205.3005)."}, "notes": ["The bands, and so the gap, were made self-consistent with spin–orbit coupling, with no atom moved.", "Coordinates of k are in the reciprocal axes of the conventional cell.", "The remaining notes are on the crystal's structure and ground state.", "In a crystal of molecules, the gap in r²SCAN+rVV10 was typically 35 to 45% narrower than by G₀W₀ in our tests."], "structure": {"cell": {"a": 21.713, "b": 5.029, "c": 15.419, "beta": 132.78}, "sites": [["C", "4c", 0.0163, 0, 0.2142], ["C", "4c", 0.0287, 0.2034, 0.7691], ["C", "4c", 0.0994, 0.1122, 0.2567], ["C", "4c", 0.1084, 0.6606, 0.5934], ["C", "4c", 0.1536, 0.9025, 0.2599], ["C", "4c", 0.164, 0.8671, 0.6477], ["C", "4c", 0.1659, 0.6879, 0.5184], ["C", "4c", 0.1887, 0.0592, 0.74], ["C", "4c", 0.2181, 0.7039, 0.8799], ["C", "4c", 0.2508, 0.9485, 0.8656], ["H", "4c", 0.0691, 0.5827, 0.6066], ["H", "4c", 0.0719, 0.408, 0.4516], ["H", "4c", 0.1178, 0.5647, 0.8383], ["H", "4c", 0.1236, 0.3554, 0.0013], ["H", "4c", 0.1331, 0.1215, 0.723], ["H", "4c", 0.146, 0.5545, 0.109], ["H", "4c", 0.1639, 0.2221, 0.1295], ["H", "4c", 0.1793, 0.6576, 0.4634], ["H", "4c", 0.2165, 0.2352, 0.737], ["H", "4c", 0.2425, 0.0229, 0.6212], ["H", "4c", 0.2399, 0.602, 0.0765], ["O", "4c", 0.0054, 0.2145, 0.6702], ["O", "4c", 0.0834, 0.3431, 0.8585], ["O", "4c", 0.1392, 0.7304, 0.8261], ["O", "4c", 0.149, 0.9007, 0.1747], ["O", "4c", 0.196, 0.7573, 0.3493], ["O", "4c", 0.2379, 1.0106, 0.0643], ["N", "4c", 0.1111, 0.5528, 0.5138], ["N", "4c", 0.1651, 0.3909, 0.0921], ["N", "4c", 0.1991, 0.8769, 0.5995], ["F", "4c", 0.0326, 0.9304, 0.9009], ["F", "4c", 0.034, 0.7756, 0.2762], ["F", "4c", 0.0794, 0.3187, 0.1846], ["F", "4c", 0.1446, 0.2138, 0.3676]], "relaxed_in": "r²SCAN+rVV10", "starting_structure": "a measured one from the Crystallography Open Database"}, "values": {"r²SCAN_gap_without_the_coupling_eV": 4.74, "r²SCAN_gap_with_the_coupling_eV": 4.74, "valence_top_at": "near k = (0, 0.5, 0)", "conduction_bottom_at": "zone-boundary point k = (1, 0, −0.5)", "valence_spin_splitting_meV": 0, "conduction_spin_splitting_meV": 0, "conduction_spin_splitting_coefficient_α_eV_Å": "under 0.05"}, "ground_state": {"method": "r²SCAN+rVV10", "program": "dft", "energy_above_hull_meV_per_atom": 208, "magnetic_order": "none"}, "notes_on_the_results": {"notes": ["Without the coupling, neither edge is a threefold level that lies clear of the other bands, so no split-off energy is given.", "Spins at the valence edge: the band's two branches lie within 1 meV of each other. The edge lies 0.197 Å⁻¹ from the zone-boundary point k = (0.5, 0.5, 0), where time reversal makes them meet, and 6.7 meV higher than the band there. That is more than the splitting, so the edge has been moved by something else, and no linear coefficient describes it.", "Spins at the conduction edge: the band's two branches lie within 1 meV of each other. Near the zone-boundary point k = (1, 0, −0.5) they have no splitting that is linear in k, or one with a coefficient under 0.05 eV Å."]}, "run_times": {"this_property": ["r²SCAN single point, 2 runs (68 atoms): 9 s (20 k-points) and 47 s (81 k-points) on 16 vCPUs.", "r²SCAN single point with band energies, 2 runs (68 atoms, 20 k-points): 21 s (bands at 36 k-points) and 54 s (bands at 26 k-points) on 16 vCPUs.", "r²SCAN+SOC single point with band energies (68 atoms, 20 k-points, with a search for the band edges over many further k-points): 7.8 min on 16 vCPUs (Intel Xeon).", "Together these used 2.7 vCPU-hours."]}}